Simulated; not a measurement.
{"step": "CHCO* → CH* + CO*", "face": "Rh(100)", "about": "Part of a network of reactions for the thermal atomic layer deposition of Rh on itself. The slab was cut from the crystal at rev-vdW-DF2's lattice (a = 3.811 Å), and is 7.6 Å thick, with its lowest 60% of atoms held. In rev-vdW-DF2 its surface energy is 14% above that of the lowest face that was tried, (111). In rev-vdW-DF2's tests of this slab with Cl, CO and an adatom, a finer k-mesh than the energies' moved an energy of adsorption by up to 0.01 eV (0.6%), a wider cell (where the site was the same) by 0.007 eV (0.4%), and more held layers by 0.02 eV (1.1%), where the percentages are of those energies' mean size.", "method": "Plane-wave PAW DFT in our DFT code. rev-vdW-DF2 made the structures and vibrations, from starts that learned potentials proposed, and r²SCAN+rVV10, optB88-vdW and RPBE are single points on those structures. optB88-vdW is close kin to rev-vdW-DF2, so their agreement shows little, and RPBE has no dispersion, so it binds large fragments too weakly. A star marks what is adsorbed. Each fragment is alone in its cell on a clean face, where a film that grows is crowded and rough. Energies are electronic, with no zero-point energy unless they say so. The slab is Rh80, with its lowest 48 atoms held, in a cell of 1.16 nm² by 22.5 Å, with a dipole correction. Its k-mesh is 2×2 shifted for structures and 3×3 for energies, which are extrapolated from a Gaussian smearing of 0.2 eV. Each energy had a search for lower electronic states. rev-vdW-DF2's also tested for a magnet, and the other methods have spin only where it found one. Wavenumbers are with the slab held still, so by the reduced mass the stretch of a bond to one of its atoms is too low, by up to about half where that atom is much the lighter. Reactants and products are each at their lowest found, and apart, from runs that aren't among those timed here. Atoms count as bonded within 1.22 times the sum of their covalent radii plus 0.1 Å, and hollows of different stacking aren't told apart.", "search": "The learned potential PET-MAD began 18 scans and 40 guesses with the bonds half made, and refined the lowest, which it also tried at 24 other places. Another learned potential climbed from 32 copies of the lowest tops. DFT tried 1 of the lowest paths, and a lower one may exist. Moves between sites and conformers are taken to be faster than the step. One calculator jumped between all these structures, which is the likely cause of any warning on its trajectory's energy.", "known_errors": ["Against 15 barriers of small molecules on Ru, Rh, Ir and NiAl, derived from measurements (three are those of functionals that match molecular beams, one of them RPBE), the mean absolute error was 0.41 eV (46% of the mean size) in rev-vdW-DF2, 0.50 (55%) in r²SCAN+rVV10, 0.35 (39%) in optB88-vdW and 0.16 (18%) in RPBE. On average rev-vdW-DF2 put the 7 from the gas 0.56 eV (77%) too low, the 5 splittings on the surface 0.29 eV (31%) too low and the 3 recombinations 0.28 eV (22%) too high. In rev-vdW-DF2, 29 differences between them of over 0.2 eV (0.87 on average) were 58% off, and 86% had the right sign. So rev-vdW-DF2 missed our pass mark (0.2 eV and 25%, with differences under 50% off and 85% right in sign). RPBE met it. Trends between faces are barely tested. No measured case had a halogen, a precursor or a large ligand, or was on Mo or a silicide.", "A random 162 steps were searched again on PET-MAD alone, about three times as hard and from another seed. In rev-vdW-DF2 its top was over 0.1 eV lower (about 14% of a typical barrier) in 24, and that much higher in 11. Only 10 of the lower ones were converged saddles that lead to the products, and those were at most 0.5 eV lower.", "As a test of the program alone, VASP made r²SCAN+rVV10 single points on the same structures for 1099 steps of smaller fragments without spin. Its barriers differed from our DFT code's by a mean 0.004 eV (0.6% of their mean size), and by at most 0.03."], "outcome": "The top is a saddle that was converged on DFT's forces, with a negative curvature along its mode. DFT relaxations from its two sides gave the structures before and after it. Those could stop at 0.05 eV/Å, so either may be a shelf and no true minimum.", "top_above_the_reactants_eV": {"rev-vdW-DF2": 0.3, "r²SCAN+rVV10": 0.27, "optB88-vdW": 0.36, "RPBE": 0.3, "range": "0.09 eV, 29% of their mean size (0.09 eV without RPBE)"}, "reaction_energy_eV": {"rev-vdW-DF2": -1.21, "r²SCAN+rVV10": -1.34, "optB88-vdW": -1.17, "RPBE": -1.23, "range": "0.17 eV, 14% of their mean size (0.17 eV without RPBE)", "signs": "agree"}, "rates": {"about": "By transition-state theory, at kT/h over the highest in free energy of the top and the two sides, with no tunnelling, diffusion or count of equivalent paths. Where two fragments meet, a constant is per site, and is to be multiplied by both coverages. The adsorbate's atoms vibrate harmonically on a rigid slab, with imaginary modes and those under 50 cm⁻¹ raised to that, which understates the entropy of what is loosely bound.", "°C": [200, 300, 400], "forward": {"rev-vdW-DF2_zero_point_change_to_the_top_eV": -0.05, "rev-vdW-DF2_prefactor_over_the_top_at_300_°C_per_s": "4.6e+12", "log10_rate_constant_per_s": {"rev-vdW-DF2": [10.0, 10.5, 10.9], "r²SCAN+rVV10": [10.3, 10.7, 11.1], "optB88-vdW": [9.4, 10.0, 10.4], "RPBE": [10.0, 10.5, 10.8], "range": [0.9, 0.7, 0.7], "range_without_RPBE": [0.9, 0.7, 0.7]}}, "backward": {"rev-vdW-DF2_zero_point_change_to_the_top_eV": -0.01, "rev-vdW-DF2_prefactor_over_the_top_at_300_°C_per_s": "3.0e+12", "log10_rate_constant_per_s": {"rev-vdW-DF2": [-3.5, -0.7, 1.3], "r²SCAN+rVV10": [-4.6, -1.6, 0.5], "optB88-vdW": [-3.7, -0.8, 1.2], "RPBE": [-3.7, -0.9, 1.1], "range": [1.1, 0.9, 0.8], "range_without_RPBE": [1.1, 0.9, 0.8]}}}, "in_rev-vdW-DF2": {"apart": {"CHCO*": "C to 2 Rh (×2)", "CH*": "C to 4 Rh", "CO*": "C to 2 Rh"}, "along_the_path": {"before": {"eV_against_the_top_on_the_structures_mesh": -0.26, "parting_C1–C3_Å": 1.46, "bonded": "C to 2 Rh (×2)"}, "top": {"eV_against_the_top_on_the_structures_mesh": 0.0, "parting_C1–C3_Å": 1.59, "bonded": "C to 4 Rh; C to 2 Rh"}, "after": {"eV_against_the_top_on_the_structures_mesh": -1.5, "parting_C1–C3_Å": 3.87, "bonded": "C to 4 Rh; C to 2 Rh"}}, "at_the_top": {"bonds_to_the_slab_Å": {"C1–Rh(s)": [2.1, 2.11, 2.35, 2.36], "C3–Rh(s)": [2.04, 2.05]}, "own_bonds_Å": {"C1–H2": 1.11, "C1–C3": 1.59, "C3–O4": 1.2}, "bader_charge_e": -0.52, "bader_charges_e": {"C1": -0.37, "H2": 0.11, "C3": 0.78, "O4": -1.03}, "work_function_eV": {"clean": 5.37, "with_it": 5.55}, "d_band_centre_of_the_bonded_atoms_when_clean_eV": -1.69, "largest_move_of_a_slab_atom_Å": 0.1, "wavenumbers_cm-1": "186i 155 159 281 282 307 394 577 639 965 1645 2893", "structure_Å": "C1 0.00 0.00 1.21; H2 0.48 0.00 2.22; C3 -1.54 0.01 1.61; O4 -2.09 0.01 2.69; Rh(s) -1.56 -1.36 0.09; Rh(s) -1.56 1.37 0.09; Rh(s) 1.15 -1.33 0.05; Rh(s) 1.14 1.34 0.05"}}, "run_times": ["a search for a fragment's poses with the learned potential PET-MAD (84 atoms): 554 s on 16 vCPUs (AMD EPYC).", "a search for a step's saddles with the learned potential PET-MAD (84 atoms): 1,585 s on 16 vCPUs (Intel Xeon).", "rev-vdW-DF2 search for a saddle and its ends in our DFT code, with the learned potential PET-MAD choosing the steps (84 atoms): 907 s on 16 vCPUs (AMD EPYC).", "rev-vdW-DF2 relaxation of a slab in our DFT code (80 atoms): 67 s on 16 vCPUs (Intel Xeon).", "rev-vdW-DF2 single point on a slab in our DFT code, with a search for lower electronic states, 3 runs (80 to 84 atoms): 26 to 766 s each on 16 vCPUs (AMD EPYC, Intel Xeon).", "r²SCAN+rVV10 single point on a slab in our DFT code, with a search for lower electronic states, 2 runs (80 to 84 atoms): 166 to 309 s each on 16 vCPUs (AMD EPYC, Intel Xeon).", "optB88-vdW single point on a slab in our DFT code, with a search for lower electronic states, 2 runs (80 to 84 atoms): 98 to 156 s each on 16 vCPUs (Intel Xeon).", "RPBE single point on a slab in our DFT code, with a search for lower electronic states, 2 runs (80 to 84 atoms): 41 to 48 s each on 16 vCPUs (AMD EPYC, Intel Xeon).", "searches for saddles and their ends with a learned potential, and not DFT (84 atoms): 27 s on one shared H100.", "rev-vdW-DF2 force constants of an adsorbate by finite differences in our DFT code (84 atoms): 749 s on 16 vCPUs (AMD EPYC)."]}